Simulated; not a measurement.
{"formula": "Mg2ZrRh4Sn", "space_group": "P4/mmm", "property": "optical response and colour of a metal", "method": {"name": "r²SCAN", "program": "dft", "known_error": "In our tests on 21 metals, its reflectance near 633 nm missed the measured one by 4 percentage points in the median, but by 19 to 28 in copper, TiN and AuAl₂, and in an earlier test by 38 in VN."}, "notes": ["The spectrum is that of independent particles, without local fields or spin–orbit coupling. The free electrons' damping isn't calculated, but taken as 0.1 eV. The transitions between bands are smeared by 0.1 eV, and their lifetimes, which would smooth peaks and dips, are left out.", "A reflectance is a flat surface's at normal incidence, and the colour is that of its mirror reflection in daylight. They and ε are means over polarisations. The film is free-standing and has that mean ε, and the sunlight is AM1.5G. The sphere is far smaller than the wavelength, and a value for a range is a mean over photon energy.", "The lowest plasmon is taken as the first energy at which ε₁ rises through zero with an ε₂ under 2, or under 5 if that zero is sharp. The strongest peak of energy loss can lie far higher. Over 8 eV ε₁ often grazes zero, so the plasmon can be many eV wide, and another zero could have counted. Its energy hasn't been tested against measurement."], "values": {"unscreened_plasma_energy_of_free_electrons_eV": 3.37, "least_unscreened_plasma_energy_over_polarisations_eV": 3.21, "polarisation_of_plasmon_and_onset": "none, as they are those of the mean ε", "lowest_plasmon_eV": 15.42, "interband_onset_eV": null, "reflectance_percent": {"450 nm": 49, "550 nm": 52, "633 nm": 52, "650 nm": 53}, "permittivity_at_633_nm": {"ε1": 4.8, "ε2": 21}, "interband_ε2": {"0.5 eV": 38, "0.75 eV": 27, "1 eV": 27, "1.25 eV": 24, "1.5 eV": 23, "2 eV": 21, "3 eV": 13, "5 eV": 11}, "colour_CIELAB": {"L*": 77, "a*": -1, "b*": 2, "C*": 3}, "sunlight_absorbed_by_an_opaque_piece_percent": 47, "daylight_through_a_10_nm_film_percent": 22, "width_of_hyperbolic_range_eV": 0.0, "absorption_of_a_small_sphere_in_water_um2_per_um3": {"400 to 700 nm": 15, "700 to 1350 nm": 4.9}, "mean_interband_ε2_from_800_to_2500_nm": 26}, "structure": {"cell": {"a": 4.425, "c": 6.455}, "sites": [["Mg", "1a", 0, 0, 0], ["Mg", "1d", 0.5, 0.5, 0.5], ["Zr", "1b", 0, 0, 0.5], ["Rh", "4i", 0, 0.5, 0.2474], ["Sn", "1c", 0.5, 0.5, 0]], "relaxed_in": "r²SCAN", "starting_structure": "a calculated one from the Open Quantum Materials Database"}, "ground_state": {"method": "r²SCAN", "program": "dft", "energy_above_hull_meV_per_atom": 0, "magnetic_order": "none"}, "notes_on_the_results": {"notes": ["The free electrons' plasma energy is 3.37 eV (3.4 across c and 3.2 along c). The mean ε₁ first rises through zero at 0.71 eV, but with an ε₂ of 30 that is too damped to count as a plasmon. The lowest zero that is sharp, or has little loss, is the plasmon at 15.42 eV.", "The mean ε₂ of the transitions between bands is already over 1 at 0.3 eV, the lowest energy that is looked at, so no onset is given. A clear window, in which it stays under 1 just above the plasmon, is looked for only where the plasmon lies under 5 eV.", "At 633 nm, depending on the polarisation, it reflects 53% across c and 50% along c, a contrast of 3 points.", "The absorption of a small sphere of it in water has no strong, clear peak between 0.5 and 5 eV, but rises to 48 μm² per μm³ by 5 eV. The sphere's plasmon needs ε₁ near −3.5 and a small ε₂.", "From 2.31 eV to 3.45 eV, ε₁ is negative for one polarisation and positive for another, and that is the widest of several such stretches. But to count as hyperbolic it has to be larger in size than ε₂ in both, and no such range is 0.05 eV wide. Within that stretch it comes nearest at 2.44 eV, where ε is 2.8 + 17i across c and −3.9 + 22i along c."]}, "run_times": {"this_property": ["r²SCAN single point with independent-particle optics (8 atoms, 490 k-points, 64 empty bands): 28 min on 4 vCPUs (AMD EPYC)."]}}